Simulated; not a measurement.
{"formula": "CrW2Te2Se4", "space_group": "Pc", "property": "relaxed structure and formation energy", "method": {"name": "r²SCAN+rVV10", "program": "our DFT code", "known_error": "On layered crystals in our tests, it missed measured formation enthalpies by 0.08 eV per atom and volumes by 1.9% on average. Its competing phases and elements may have used one too. Put on one zero, their energies agreed within 0.13 meV per atom in nine of ten, but about one magnetic run in fifty ended in another state."}, "notes": ["A learned potential took the relaxation's first steps, and DFT finished it. No distortion of lower symmetry was looked for, except any that an order of spins or orbitals brings, so the crystal may be unstable against one.", "The values with spin–orbit coupling rest on a further run, with no atom moved and the spins started along c. All the others leave it out. In our tests on six compounds, our DFT code and VASP differed by 0.01 eV per atom on average in the coupling's effect on the formation energy.", "The hull is built from a list of measured and predicted phases of these elements, in the same method. Most of those were relaxed by a learned potential and then loosely by DFT, which in a few left the potential's cell as it was.", "In our tests the cohesive energies of 22 transition metals missed by 0.4 eV per atom on average, and a compound carries its elements' errors in proportion.", "A label such as W1 counts that element's sites, in the structure's order.", "Our list of phases has no other structure of this formula, so none was compared.", "r²SCAN+rVV10 can give a metal moments that are too large, or that the real one lacks, and can choose the wrong order."], "caution": "Some of these results are doubtful; see the notes after them.", "values": {"formation_energy_eV_per_atom": -0.455, "energy_above_hull_meV_per_atom": 82, "cohesive_energy_eV_per_atom": 4.49, "band_gap_eV": 0.0, "states_at_fermi_level_per_eV_per_atom": 0.06, "unenhanced_sommerfeld_coefficient_mJ_per_K2_per_mol_of_atoms": 0.15, "density_g_per_cm3": 8.22, "volume_Å3_per_atom": 22.25, "magnetic_order": "antiferromagnetic", "kind_of_order_is_decided_in_this_method": true, "net_moment_μB_per_formula_unit": 0.0, "formation_energy_with_spin_orbit_eV_per_atom": -0.437, "band_gap_with_spin_orbit_eV": 0.0, "states_at_fermi_level_with_spin_orbit_per_eV_per_atom": 0.06, "dimensions_of_bonding": 2, "is_polar": true, "nearest_neighbours_Å": {"W–Se": 2.54, "Cr–Te": 2.66}, "neighbours": {"Cr": "6 Te at 2.66 to 2.70 Å and 6 Cr (2 at 3.33, 2 at 3.37 and 2 at 3.38 Å) [CrTe₆ trigonal prism]", "W1 and W2": "6 Se at 2.54 to 2.55 Å and 6 W at 3.36 to 3.37 Å [WSe₆ trigonal prism]", "Te1 and Te2": "3 Cr at 2.66 to 2.70 Å", "Se1, Se2, Se3 and Se4": "3 W at 2.54 to 2.55 Å"}, "lowest_mixture_of_other_formulas": [{"formula": "WSe2", "space_group": "P6_3/mmc", "share_of_atoms": 0.667, "formation_energy_eV_per_atom": -0.614, "structure_is_from": "the Materials Project"}, {"formula": "Cr5Te8", "space_group": "C2/m", "share_of_atoms": 0.289, "formation_energy_eV_per_atom": -0.442, "structure_is_from": "the Materials Project"}, {"formula": "Te", "share_of_atoms": 0.044}], "energy_above_that_mixture_meV_per_atom": 82}, "structure": {"cell": {"a": 20.538, "b": 3.372, "c": 5.809, "beta": 95.51}, "sites": [["Cr", "2a", 0, 0.2426, 0], ["W", "2a", 0.3397, 0.25, 0.4461], ["W", "2a", 0.6586, 0.25, 0.2216], ["Te", "2a", 0.0905, 0.2504, 0.3654], ["Te", "2a", 0.9096, 0.2502, 0.3039], ["Se", "2a", 0.2593, 0.25, 0.0852], ["Se", "2a", 0.4201, 0.25, 0.1397], ["Se", "2a", 0.5782, 0.25, 0.528], ["Se", "2a", 0.739, 0.2499, 0.5825]], "relaxed_in": "r²SCAN+rVV10", "before_relaxation": {"source": "a calculated one from the Alexandria database", "space_group": "P3m1", "cell": {"a": 3.37, "c": 22.473}, "sites": [["Cr", "1a", 0, 0, 0], ["W", "1a", 0, 0, 0.3543], ["W", "1b", "1/3", "2/3", 0.6731], ["Te", "1b", "1/3", "2/3", 0.0776], ["Te", "1b", "1/3", "2/3", 0.9224], ["Se", "1a", 0, 0, 0.599], ["Se", "1a", 0, 0, 0.7472], ["Se", "1b", "1/3", "2/3", 0.2802], ["Se", "1b", "1/3", "2/3", 0.4284]]}}, "notes_on_the_results": {"notes": ["The states at the Fermi level are averaged over about 0.1 eV. Its bands overlap so little that this average may be what gives it most of them, so they and the Sommerfeld coefficient are only rough.", "The crystal's structure is within 0.1 Å of space group R3m.", "The crystal's relaxation began in space group P3m1 with 9 atoms in the primitive cell, and didn't keep that symmetry.", "Through its 6 Te, Cr shares edges with 6 Cr. Through its 6 Se, each W shares edges with 6 W.", "The strongest bonds, judged by their lengths, form layers, and the shortest contact between those is Se–Se at 3.77 Å.", "The formation energy is relative to antiferromagnetic bcc Cr, bcc W, trigonal Te and trigonal Se.", "It has no gap, as the valence and conduction bands overlap, by at least 0.13 eV.", "With spin–orbit coupling it has no gap, as the valence and conduction bands overlap by at least 0.13 eV. Without it there is none, as they overlap by at least 0.13 eV. The two overlaps come from different k-points, so a change in them needn't all be the coupling's.", "Its bands, in r²SCAN+rVV10, touch or overlap only slightly, and that functional can close a real gap."]}, "run_times": {"relaxation_and_ground_state": ["The learned potential PET-OMat, first guess at the structure, which DFT may not use (9 atoms): 10 s on 4 vCPUs (AMD EPYC).", "Our DFT code, r²SCAN+rVV10 single point, 8 runs (9 atoms): from 8 s (225 k-points, light settings) to 27 s (216 k-points, spin-polarised, light settings) on 4 vCPUs (AMD EPYC), summing to 2.4 min.", "Our DFT code, r²SCAN+rVV10 single point, 16 runs (spin-polarised, light settings): from 10 s (9 atoms, 242 k-points) to 1.9 min (36 atoms, 72 k-points) on 16 vCPUs (AMD EPYC), summing to 11 min.", "Our DFT code, r²SCAN+rVV10 relaxation, 12 runs: from 22 s (9 atoms, 242 k-points, 7 steps) to 4.7 min (36 atoms, 60 k-points, spin-polarised, 7 steps) on 16 vCPUs, summing to 28 min.", "Our DFT code, r²SCAN+rVV10 single point with band energies, 3 runs (36 atoms, 112 k-points, spin-polarised): from 3.2 min (bands at 20 k-points) to 7.8 min (bands at 110 k-points) on 16 vCPUs, summing to 15 min.", "Our DFT code, r²SCAN+rVV10 single point with density of states (36 atoms, 30 k-points, 240-point k-mesh for the density of states, spin-polarised): 5.4 min on 16 vCPUs (AMD EPYC).", "Our DFT code, r²SCAN+rVV10+SOC single point with density of states (36 atoms, 30 k-points, 240-point k-mesh for the density of states): 82 min on 16 vCPUs (AMD EPYC).", "Our DFT code, r²SCAN+rVV10+SOC single point with band energies (36 atoms, 30 k-points, bands at 15 k-points): 59 min on 16 vCPUs (AMD EPYC).", "Together these used 54 vCPU-hours."]}}